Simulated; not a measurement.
{"formula": "VPt12In3", "space_group": "P4/mmm", "property": "magnetocrystalline anisotropy and orbital moments", "method": {"name": "r²SCAN with spin–orbit coupling, in the projected form, by second variation, summed by tetrahedra", "program": "dft", "known_error": "On 20 ferromagnetic metals in our tests, given their measured structures and orders, it had the measured easy direction for 16 and the anisotropy constant within a factor of two for 10, but another order can reverse its sign. r²SCAN has no unique form for spins that can tilt. On 60 random magnets with small cells, in the DFT code but with smearing, older PAW data and coarser k-meshes, the spin–orbit part in its multicollinear form, which we trust less, differed from the projected form's by a median of 21%, and had the other sign for 6. In the projected form, second variation came within 10% of self-consistent runs for 56 of the 58 of those that had both."}, "notes": ["With so heavy an element, second variation can be a third off a self-consistent result.", "The anisotropy is for 0 K, and includes the dipolar energy. We haven't tested the orbital moments against measurements.", "An element's sites are numbered as they come in the structure.", "The remaining notes are on the crystal's structure and ground state.", "r²SCAN can give a metal moments that are too large, or that the real one lacks, and can choose the wrong order."], "caution": "The crystal's structure or ground state is in some doubt; see the notes after the results.", "values": {"anisotropy_constant_MJ_per_m3": 1.19, "anisotropy_energy_meV_per_magnetic_atom": 1.9, "easy_axis": "c", "direction_is_clear_of_the_k_point_error": true, "orbital_moments_μB": {"spins along c": {"V": 0.073, "Pt1": 0.065, "Pt2": 0.001, "Pt3": 0.008, "Pt4": 0.028, "Pt5": 0.002}, "spins along a": {"V": 0.058, "Pt1": 0.043, "Pt2": 0.002, "Pt3": 0.007, "Pt4": 0.019, "Pt5": 0.003}}}, "structure": {"cell": {"a": 3.982, "c": 15.951}, "sites": [["V", "1a", 0, 0, 0], ["Pt", "1c", 0.5, 0.5, 0], ["Pt", "1d", 0.5, 0.5, 0.5], ["Pt", "2h", 0.5, 0.5, 0.2447], ["Pt", "4i", 0, 0.5, 0.1166], ["Pt", "4i", 0, 0.5, 0.3731], ["In", "1b", 0, 0, 0.5], ["In", "2g", 0, 0, 0.2478]], "relaxed_in": "r²SCAN", "starting_structure": "a calculated one from the Alexandria database"}, "ground_state": {"method": "r²SCAN", "program": "dft", "energy_above_hull_meV_per_atom": 0, "magnetic_order": "ferromagnetic", "kind_of_order_is_decided_in_this_method": false}, "notes_on_the_results": {"notes": ["Spin–orbit coupling is added to the collinear state by second variation. In r²SCAN the spin moments within atomic spheres are V 1.31, Pt1 −0.09, Pt3 −0.03, Pt4 −0.05 μB.", "The easy axis is c. Spins at right angles to it, along a, cost 1.88 meV per magnetic atom more, so K = 1.19 MJ/m³, to within about 0.08 from the k-points and how they are summed.", "In meV per magnetic atom, the energy along a less that along c is made of +1.75 from spin–orbit coupling in second variation with smearing, +0.13 from removing the smearing and −0.01 from the dipolar fields between the atoms (without a sample's shape). Half the change in each element's spin–orbit energy is V −0.16, Pt +1.80, In −0.01. That splits what two elements cause together equally between them, and would add up to the first part if second order were exact.", "Orbital moments are means over a site's atoms, projected on orthogonalised (Löwdin) atomic orbitals, in second variation, and positive where parallel to the atom's spin.", "The dipolar part is summed over the spin density of the run without spin–orbit coupling. It leaves out each atom's field on itself, taking an atom to be all the points that lie nearest to it.", "In its projected form, r²SCAN sees the spin density only along the direction that is being tested, so a tilt of the spins away from that direction has no exchange field.", "The finest k-mesh has 1,600 points. The directions' energies are summed on it by tetrahedra, which have no smearing but converge more slowly with the k-mesh. The density, the spin and orbital moments and the elements' shares have a Gaussian smearing of 0.1 eV. The PAW data and the cutoff, of 627 eV, are the defaults of the DFT code.", "The remaining notes are on the crystal's structure and ground state.", "The magnetic order is undecided, since the lowest states are too close to rank with confidence."]}, "run_times": {"this_property": ["r²SCAN single point (16 atoms, 200 k-points, spin-polarised): 31 s on 8 vCPUs (Intel Xeon).", "NumPy and SciPy, dipolar sum over the spin density: 8 s on 8 vCPUs (Intel Xeon).", "r²SCAN single point with force-theorem magnetic anisotropy, continued from the converged state (16 atoms, 200 k-points, 1,600-point k-mesh for the non-self-consistent bands, spin-polarised): 5.4 min on 8 vCPUs (Intel Xeon).", "Together these used 48 vCPU-minutes."]}}